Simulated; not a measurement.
{"formula": "KOH", "space_group": "P2_1/c", "property": "surface energy and band edges", "of": {"face": "(1 1 -2)", "termination": "H, with O at 0.52 Å beneath it as cut"}, "method": {"name": "r²SCAN on a slab, with HSE06 for the band edges that are marked so", "program": "dft", "known_error": "In our tests on ten faces, ionisation energies were on average 0.4 eV off in HSE06 and 0.8 in r²SCAN, and up to 1.1 and 1.7 too low (MgO), and seven faces' affinities 0.3 and 0.4 eV off on average, and up to 0.9 and 1.2; the surface energy is untested."}, "notes": ["The slab is bare and stoichiometric. A learned potential (PET-OMat) chose its cut and starting positions, from which r²SCAN relaxed it, with its middle held. A reconstruction may have been missed.", "The remaining notes are on the crystal's structure and ground state.", "The gap in r²SCAN is typically 20 to 30% too narrow, by our tests."], "values": {"surface_energy_J_per_m2": 0.25, "ionisation_energy_eV": 4.41, "electron_affinity_eV": -0.15, "ionisation_energy_hse06_eV": 5.2, "electron_affinity_hse06_eV": -0.4, "tensile_surface_stress_averaged_over_directions_N_per_m": 0.3, "outer_atoms_move_out_from_slab_middle_A": {"H": 0.3}}, "structure": {"cell": {"a": 5.607, "b": 3.966, "c": 7.843, "beta": 110.81}, "sites": [["K", "4e", 0.2202, 0.2486, 0.4307], ["O", "4e", 0.2889, 0.7309, 0.1992], ["H", "4e", 0.4319, 0.6128, 0.733]], "relaxed_in": "r²SCAN", "starting_structure": "a measured one, of the deuterated compound, from the Crystallography Open Database", "slab": {"atoms": 72, "thickness_A": 16.2, "surface_cell": {"a": 6.87, "b": 8.8, "gamma": 89.9}}}, "ground_state": {"method": "r²SCAN", "program": "dft", "energy_above_hull_meV_per_atom": 0, "magnetic_order": "none"}, "notes_on_the_results": {"notes": ["The slab's lowest empty level lies 0.7 eV below the crystal's conduction band. It isn't counted as a state of the face, since it is bound by under 0.7 eV, if at all, and so probably spreads into the vacuum.", "The cut breaks 13.2 K–O (2.76 to 2.88 Å) bonds per nm², besides 6.6 K–O (3.26 Å) contacts and 3.3 H···O (2.00 Å) hydrogen bonds, for the two new faces together."]}, "run_times": {"this_property": ["The learned potential PET-OMat, first guess at the structure, which DFT may not use (12 atoms): 13 s on 4 vCPUs (AMD EPYC).", "The learned potential PET-OMat, screening and relaxations of candidate slabs, 3 runs (at most 128 atoms): from 84 s (1 face) to 6.4 min (15 faces) on 16 vCPUs (AMD EPYC), summing to 9.4 min.", "r²SCAN relaxation in a fixed cell, 6 runs (cell with vacuum): from 9 s (24 atoms, 15 k-points, 5 steps) to 20 s (48 atoms, 6 k-points, 5 steps) on 16 vCPUs (AMD EPYC), summing to 87 s.", "r²SCAN single point, 7 runs: from 7 s (12 atoms, 90 k-points) to 21 s (24 atoms, 24 k-points, cell with vacuum) on 4 vCPUs (AMD EPYC), summing to 97 s.", "r²SCAN single point, 5 runs (cell with vacuum): from 8 s (48 atoms, 4 k-points) to 19 s (72 atoms, 9 k-points) on 16 vCPUs (AMD EPYC), summing to 63 s.", "r²SCAN single point with band energies, 3 runs (cell with vacuum): from 26 s (36 atoms, 18 k-points, bands at 26 k-points) to 39 s (36 atoms, 24 k-points, bands at 33 k-points) on 16 vCPUs (AMD EPYC), summing to 1.7 min.", "r²SCAN single point with band energies, 2 runs (12 atoms, bands at 1 k-point): 5 s (36 k-points) and 5 s (50 k-points) on 4 vCPUs (AMD EPYC).", "HSE06 single point with band energies (12 atoms, 36 k-points, bands at 1 k-point): 8 s on 16 vCPUs (AMD EPYC).", "HSE06 single point, 3 runs (cell with vacuum): from 21 s (24 atoms, 8 k-points) to 40 s (48 atoms, 4 k-points) on 16 vCPUs (AMD EPYC), summing to 91 s.", "Together these used 4.2 vCPU-hours.", "These runs were for 3 cuts of its faces together."]}}